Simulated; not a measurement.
{"title": "Selective deposition: the packing of a layer of SiPh(OMe)₃ [trimethoxy(phenyl)silane] on amorphous SiO₂ with 4.1 OH per nm²", "series": [{"series": "Selective deposition: a layer of SiPh(OMe)₃ [trimethoxy(phenyl)silane] on each surface", "what_changes": "the surface"}, {"series": "Selective deposition: a layer of each inhibitor on amorphous SiO₂ with 4.1 OH per nm²", "what_changes": "the inhibitor"}], "layer": "a layer of SiC₈H₁₁O₂ from SiPh(OMe)₃, held by Si–O bonds, in place of some of the face's H", "equation": "SiPh(OMe)₃ + H* → SiC₈H₁₁O₂* + CH₄O", "notation": "A star marks what is bound to the surface.", "method": {"slab": "The slab was cut from a glass that the learned potential PET-MAD-S 1.6 quenched from the melt, and that r²SCAN+rVV10 relaxed to zero stress. Its lower part is held, and the cut bonds there are capped with H or OH. That potential chose which silanols to condense, and annealed the top, and r²SCAN+rVV10 then chose among several forms. For this record DFT relaxed all but the 34 held atoms of the slab's 101 (Si₂₉H₁₂O₆₀), in a periodic cell of 12.05 by 12.04 Å at 91° (1.45 nm²) that is 30 Å high.", "dft": "Plane-wave PAW DFT, with a cutoff of 540 eV (around which the plane waves fade out), the Γ point alone, Gaussian smearing of 0.01 eV and a dipole correction. Each gas is one molecule in a box, at the same cutoff. Structures were converged on r²SCAN+rVV10's own forces, nearly always to 0.04 eV/Å, and to 0.1 unless a doubt says otherwise, by our optimiser, in which a learned potential only chooses the next point. Each energy is then a single point with a search for lower electronic states, magnetic ones included. The values in HSE06-D3(BJ), optB88-vdW, rev-vdW-DF2 and ωB97M-V are such single points on r²SCAN+rVV10's structures, and not those methods' own minima or saddles.", "form": "Its form is the product of a first reaction on the clean face: exchange of its OMe with the face's O–H. Our rule on r²SCAN+rVV10's rates picked it as the likeliest to last, of the forms that were calculated.", "search": "Molecules were added one at a time, from 333 starts in all, which the potential PET-MAD (PET-MAD-S 1.6, learned from r²SCAN without spin), with D3(BJ) added, relaxed and ranked. In that search each took the lowest site that was left, and the earlier ones kept theirs, though DFT may have preferred other sites at each coverage. The best were also annealed from 450 K with a second learned potential. At each listed coverage DFT took a few steps from the best few of each search, and relaxed the lowest. A lower packing may exist.", "lower_forms": "In r²SCAN+rVV10, the search for a precursor's reactions on this layer found the cell with 2 molecules 0.16 eV lower, the cell with 3 molecules 0.06 eV lower and the layer with a hole 0.41 eV lower. DFT relaxed each such form, in which molecules or protons have moved. The energies below are the lowest forms', but the structures, their other properties and the run times are the first search's."}, "known_errors": ["This method's transition states missed our check against measurements: r²SCAN+rVV10 put 18 of 19, mostly of small molecules on silicon and metals, lower against the gas than experiments do, and was off by 0.38 eV on average (76% of their mean size, or 3.7 decades in a rate at 250 °C), and rev-vdW-DF2 by 0.30 eV (59%). A second check judged r²SCAN+rVV10's mean errors by pass marks that we fixed beforehand. Its measurements are mostly of small molecules, and its desorptions mostly of weakly bound ones, near 200 K. The 55 free-energy barriers to desorption from metals were 22% off, mostly too high, which passes, but is no better than guessing one value for all (rev-vdW-DF2 was 30% off, mostly too low, and misses). Without Au and Ag r²SCAN+rVV10's error is 32%, which would miss. The 31 on bare oxides and graphite were 18% off, which passes (rev-vdW-DF2 was 29% off, and misses). The 20 prefactors of desorption were 1.5 decades off, mostly too high, which only just passes, but is no better than guessing one value for all. The 16 free-energy barriers to a first reaction on metals were 26% off, mostly too low, which misses (rev-vdW-DF2 was 26% off, mostly too low, and misses). The 14 free-energy barriers to a layer's decomposition on metals were 51% off, mostly too high, which misses, and is no better than guessing one value for all (rev-vdW-DF2 was 50% off, and misses). The worst was four times too high, in a perfect layer that left its fragments no free site, and 3 more layers gave no value. The 10 chances that a precursor reacts at a collision were 4.2 decades off, too high in 8, which misses, and is no better than guessing one value for all (rev-vdW-DF2 was 4.0 decades off, too high in 8, and misses). About half of those references are our estimates from the dose that saturates a face, whereas the calculation is for its best site. The 12 chances that H₂ or CH₄ reacts at a collision with a metal were 1.6 decades off, too high in 12, which passes (rev-vdW-DF2 was 1.0 decades off, too high in 10, and passes). The 43 full layers' densities were 27% off, which misses. On metals the outcome was right for 42 of 43 molecules that react on heating, and 18 of 27 that leave whole, which misses. Another 5 of its slowest cases hadn't ended. No rate was checked for a precursor of Mo, Ru or Hf, on a native oxide, or for any precursor on a layer.", "Of 30 random early layers that were searched again, twice as hard and from another seed, 28 (nine on conductors) were compared in r²SCAN+rVV10, as the other two had since been given another form. The full layer's count changed in 10 (36%), by one molecule in seven and by two in three, so its density is rough. At the same coverage the mean energy of adding moved by 0.05 eV on average (4% of its mean size), either way. The first molecule's moved by over 0.1 eV in five, and by 0.69 eV (32%) at most.", "This is one patch of 1.5 nm² of one glass, whose sites differ from each other and from other patches'. It has strained small rings, and hollows about 5 Å deep.", "Every molecule takes one form, that of the first on the clean face, and counts only if it lies about as close to the face as that. Later reactions, such as further bonds to the face or cross-links, are left out, as are the barriers to adding each molecule. The cell holds a whole number of molecules, so the density comes in steps of 0.69 per nm². A real layer has disorder and gaps that so small a cell can't show.", "Energies are electronic ones, extrapolated to no smearing, with no zero-point, thermal or entropy terms and no spin–orbit coupling. They hold for this slab and coverage, and the slab's size wasn't varied for this case.", "These are calculated steps on ideal slabs, and no forecast of whether or where a film grows, even where the methods agree. A rule that we built on such steps called 22 of 50 published cases of selective deposition rightly (44%), where always saying “no selectivity” gets 25.", "The SiO₂ slab isn't in its lowest form. The values here count from the slab as it was prepared, unless they say otherwise."], "coverages": {"about": "An energy of adding is the equation's, for each molecule that was added since the row before, and is negative where that is favourable. Heights are those of each molecule's top atom above the clean face's four highest heavy atoms. The hidden share and the widest opening (a circle's diameter) are of the molecules' van der Waals spheres, seen from straight above. The spacing is the mean distance to the nearest molecule's foot. Charges are Bader's, for each molecule's largest fragment. All but the energies are r²SCAN+rVV10's.", "in_order": [{"molecules": 0, "per_nm2": 0.0, "protons_on_the_face": {"O–H": 6}, "dipole_e_Å": -0.49, "levels_from_the_vacuum_eV": {"highest_filled": -8.16, "lowest_empty": -1.93}}, {"molecules": 1, "per_nm2": 0.7, "energy_of_adding_eV": {"r²SCAN+rVV10": -0.96, "rev-vdW-DF2": -0.93, "optB88-vdW": -1.13, "HSE06-D3(BJ)": -1.12, "ωB97M-V": -1.0}, "bonds_to_the_face": {"Si–O": {"for_each_molecule": 1.0, "mean_Å": 1.63}}, "hydrogen_bonds": {"the face's O–H to its O": {"for_each_molecule": 1.0, "mean_Å": 1.68}}, "heights_Å": [4.9], "spacing_Å": 12.0, "hidden_share": 0.32, "widest_opening_Å": 8.3, "charge_e": 0.9, "protons_on_the_face": {"O–H": 5}, "dipole_e_Å": -0.27, "levels_from_the_vacuum_eV": {"highest_filled": -6.7, "lowest_empty": -1.63}}, {"molecules": 2, "per_nm2": 1.4, "energy_of_adding": "In r²SCAN+rVV10 it's -0.66 eV between the first search's packings, and -0.82 between the lowest forms found. What lowered one of the two cells may lower the other too, so it probably lies between those.", "bonds_to_the_face": {"Si–O": {"for_each_molecule": 1.0, "mean_Å": 1.63}}, "hydrogen_bonds": {"the face's O–H to its O": {"for_each_molecule": 0.5, "mean_Å": 1.87}}, "heights_Å": [3.4, 4.1], "spacing_Å": 6.9, "hidden_share": 0.71, "widest_opening_Å": 4.0, "charge_e": 0.88, "protons_on_the_face": {"O–H": 4}, "dipole_e_Å": -0.15, "levels_from_the_vacuum_eV": {"highest_filled": -6.46, "lowest_empty": -1.62}}, {"molecules": 3, "per_nm2": 2.1, "is": "the full layer", "bonds_to_the_face": {"Si–O": {"for_each_molecule": 1.0, "mean_Å": 1.64}}, "hydrogen_bonds": {"the face's O–H to its O": {"for_each_molecule": 0.3, "mean_Å": 1.68}}, "heights_Å": [4.8, 5.1, 5.8], "spacing_Å": 5.3, "hidden_share": 0.9, "widest_opening_Å": 2.0, "charge_e": 0.86, "protons_on_the_face": {"O–H": 3}, "dipole_e_Å": 0.13, "levels_from_the_vacuum_eV": {"highest_filled": -6.25, "lowest_empty": -1.37}}, {"molecules": 4, "per_nm2": 2.8, "is": "one more than the full layer", "bonds_to_the_face": {"Si–O": {"for_each_molecule": 1.0, "mean_Å": 1.63}}, "hydrogen_bonds": {"the face's O–H to its O": {"for_each_molecule": 0.2, "mean_Å": 1.88}}, "heights_Å": [4.8, 5.9, 6.0, 6.1], "spacing_Å": 4.6, "hidden_share": 0.99, "widest_opening_Å": 0.6, "charge_e": 0.85, "protons_on_the_face": {"O–H": 2}, "dipole_e_Å": 0.33, "levels_from_the_vacuum_eV": {"highest_filled": -6.04, "lowest_empty": -1.31}}]}, "full_layer": {"criterion": "By our own criterion the layer is full once further molecules would each gain over 0.5 eV less than the first, on average. That is the least limit that we use.", "molecules": 3, "per_nm2": 2.1, "count_by_each_method_among_the_listed_coverages": {"r²SCAN+rVV10": 3, "rev-vdW-DF2": 3, "optB88-vdW": 3, "HSE06-D3(BJ)": 3, "ωB97M-V": 3}}, "values": [{"quantity": "the energy of adding the first molecule", "eV": {"r²SCAN+rVV10": -0.96, "rev-vdW-DF2": -0.93, "optB88-vdW": -1.13, "HSE06-D3(BJ)": -1.12, "ωB97M-V": -1.0}, "agreement": "The slab's 5 methods with dispersion agree on the sign, and span 0.20 eV, or 21% of r²SCAN+rVV10's value."}, {"quantity": "the mean energy of adding a molecule, up to the full layer", "eV": {"r²SCAN+rVV10": -0.79, "rev-vdW-DF2": -0.7, "optB88-vdW": -1.01, "HSE06-D3(BJ)": -0.93, "ωB97M-V": -0.91}, "agreement": "The slab's 5 methods with dispersion agree on the sign, and span 0.31 eV, or 39% of r²SCAN+rVV10's value."}], "structure": {"about": "The full layer as r²SCAN+rVV10 relaxed it, in Å, without the hydrogens on carbon. The vacuum lies along +z.", "cell_in_the_plane": [[12.05, 0.0], [-0.18, 12.04]], "molecules": ["Si 6.08 6.01 16.48; C 6.95 7.23 18.86; C 7.16 8.30 19.72; C 6.70 9.57 19.38; C 6.05 9.77 18.17; C 5.84 8.70 17.31; C 6.29 7.42 17.64; C 4.34 5.27 14.62; O 4.77 6.27 15.55; C 4.84 4.32 18.17; O 5.95 4.58 17.30", "Si 12.46 4.79 17.15; C 12.31 6.60 19.31; C 12.69 7.71 20.05; C 13.79 8.46 19.67; C 14.52 8.10 18.54; C 14.14 6.99 17.79; C 13.02 6.22 18.16; C 10.02 4.08 18.05; O 11.42 3.82 17.94; C 13.74 2.79 15.89; O 13.78 3.96 16.70", "Si 11.05 -0.08 17.24; C 8.53 0.57 18.29; C 7.64 1.07 19.23; C 8.11 1.60 20.42; C 9.48 1.63 20.67; C 10.37 1.14 19.72; C 9.91 0.60 18.52; C 10.26 -2.64 17.58; O 10.56 -1.55 16.72; C 13.64 -0.67 17.22; O 12.54 -0.07 17.89"], "atoms_of_the_face_that_they_are_bonded_to": "O 11.07 0.79 15.84; O 7.39 5.73 15.58; O 11.66 5.29 15.80"}, "notes_on_the_results": {"doubts": ["By r²SCAN+rVV10 this form wouldn't be taken up in 100 s at 100 Pa and then stay for a second, between 100 and 300 °C, so the layer may not form."]}, "run_times": ["search for a layer's packing with the learned potential PET-MAD and D3(BJ), 5 runs (123 to 211 atoms): 390 to 777 s each on 32 vCPUs (Intel Xeon).", "r²SCAN+rVV10 relaxation, with the learned potential PET-MAD choosing the steps, 3 runs (101 to 143 atoms): 21 to 73 s each on 16 vCPUs (AMD EPYC).", "r²SCAN+rVV10 single point, with a search for lower electronic states, 7 runs (101 to 185 atoms): 58 to 394 s each on 16 vCPUs (AMD EPYC, Intel Xeon).", "anneals by molecular dynamics, and relaxations with a learned potential, and not DFT, 4 runs (122 to 185 atoms): 36 to 54 s each on one shared H100.", "r²SCAN+rVV10 start of a relaxation, with the learned potential PET-MAD choosing the steps, 20 runs (122 to 185 atoms): 41 to 168 s each on 16 vCPUs (AMD EPYC, Intel Xeon).", "r²SCAN+rVV10 relaxation of a molecule in the DFT code, with the learned potential PET-MAD choosing the steps (27 atoms): 47 s on 16 vCPUs (AMD EPYC).", "r²SCAN+rVV10 single point of a molecule in the DFT code, with a search for lower electronic states (27 atoms): 59 s on 16 vCPUs (Intel Xeon).", "r²SCAN+rVV10 relaxation of a molecule in the DFT code, with the learned potential PET-MAD choosing the steps (6 atoms): 17 s on 8 vCPUs (AMD EPYC).", "r²SCAN+rVV10 single point of a molecule in the DFT code, with a search for lower electronic states (6 atoms): 23 s on 8 vCPUs (AMD EPYC).", "search for a layer's weakest molecule with the learned potential PET-MAD and D3(BJ) (167 atoms): 98 s on 16 vCPUs (Intel Xeon).", "rev-vdW-DF2 single point, with a search for lower electronic states, 6 runs (101 to 185 atoms): 34 to 194 s each on 16 vCPUs (AMD EPYC, Intel Xeon).", "optB88-vdW single point, with a search for lower electronic states, 6 runs (101 to 185 atoms): 57 to 280 s each on 16 vCPUs (AMD EPYC, Intel Xeon).", "HSE06-D3(BJ) single point, with a search for lower electronic states (101 atoms): 19 s on one H200.", "ωB97M-V single point, with a search for lower electronic states (101 atoms): 29 s on one H200.", "HSE06-D3(BJ) single point, with a search for lower electronic states, 5 runs (122 to 185 atoms): 177 to 660 s each on 16 vCPUs (AMD EPYC, Intel Xeon).", "ωB97M-V single point, with a search for lower electronic states, 5 runs (122 to 185 atoms): 542 to 1,673 s each on 16 vCPUs (AMD EPYC, Intel Xeon).", "rev-vdW-DF2 single point of a molecule in the DFT code, with a search for lower electronic states (27 atoms): 32 s on 16 vCPUs (Intel Xeon).", "optB88-vdW single point of a molecule in the DFT code, with a search for lower electronic states (27 atoms): 37 s on 16 vCPUs (AMD EPYC).", "HSE06-D3(BJ) single point of a molecule in the DFT code, with a search for lower electronic states (27 atoms): 39 s on 16 vCPUs (AMD EPYC).", "ωB97M-V single point of a molecule in the DFT code, with a search for lower electronic states (27 atoms): 295 s on 16 vCPUs (Intel Xeon).", "rev-vdW-DF2 single point of a molecule in the DFT code, with a search for lower electronic states (6 atoms): 14 s on 8 vCPUs (AMD EPYC).", "optB88-vdW single point of a molecule in the DFT code, with a search for lower electronic states (6 atoms): 14 s on 8 vCPUs (AMD EPYC).", "HSE06-D3(BJ) single point of a molecule in the DFT code, with a search for lower electronic states (6 atoms): 16 s on 8 vCPUs (AMD EPYC).", "ωB97M-V single point of a molecule in the DFT code, with a search for lower electronic states (6 atoms): 38 s on 8 vCPUs (AMD EPYC)."]}